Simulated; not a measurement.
{"material": "amorphous SiO₂/largely crystalline HfO₂ with an oxide layer of 75% Lu and 25% Dy", "family": "dipole layers between amorphous silica and largely crystalline hafnia", "design": {"dopant": "Dy", "codopant": "Lu", "share": 75}, "added_cations_1e14_per_cm2": {"Dy": 1.81, "Lu": 5.44}, "method": "Learned potentials made this structure. NEP89 quenched the two films, and PET-MAD relaxed them, and then, with every mass set to 25 u, melted the middle of the stack at 5000 K, held it at 3200 K for 4.5 ps, cooled it to 1400 K in 9 ps and then to 100 K, and relaxed it. r²SCAN in our DFT code at 500 eV (PAW, Γ point, dipole correction) then relaxed it for up to 12 steps, towards 0.12 eV/Å. Atoms tagged 0 stayed where the potentials put them, and those tagged 2 moved as one body. The undoped stacks' and crystalline oxides' values were calculated beforehand in our DFT code, with the same PAW files. A threshold shift is the vacuum step of a blank, which is the same stack with a layer of HfO₂, less this stack's. The learned potential is poor for open 4f shells, so it melted Y in place of Dy, and only the DFT relaxation tells the two apart. There Dy is trivalent, with its 4f electrons held in the core, so their levels are left out of the gap.", "check_against_measurements": "This method missed its check: for six elements, differences between mean shifts were 0.32 V off, where 0.25 was allowed and predicting no change gives 0.44. That supports a large change's direction, and not its size. The other quantities are unchecked. Measured with Dy alone, in other stacks: about −0.25 V from a 1 nm cap, of which an unknown share reached the interface (Van Elshocht et al., Journal of Vacuum Science and Technology B 27, 209, 2009). No measured shift was compared for Lu.", "limits": "There is no silicon channel, gate metal or fixed charge, and the layer was put at the interface by hand. The potentials have no explicit long-range electrostatics. PET-MAD's energies favour large dipoles more than r²SCAN's do, so it probably exaggerates differences between layers. The slab's free faces can set its gap. The melt's height is fixed by an assumed volume for each oxide, which the added thickness mostly repeats.", "note": "This is one small glass. Its step scatters from glass to glass by 0.6 to 1.2 V, depending on the layer, so only the mean of many is a prediction. A state's shares are as our DFT code divides it among the atoms, and another division would give other shares.", "caution": "Some of these results are doubtful; see the notes after them.", "zero_of_the_shifts": "The blank only adds HfO₂ to HfO₂, which should shift nothing, yet its vacuum step lies 0.26 ± 0.05 V from that of the stack with no layer, for an unknown cause. So the zero of these shifts is unsure by about that much, and those from the blank were mostly more negative than the measured ones.", "threshold_shift_of_all_cells_V": {"mean": -0.384, "standard_error": 0.072, "cells": 127, "mean_from_the_stack_with_no_layer": -0.117}, "r2SCAN": {"vacuum_step_hafnia_less_silica_eV": -0.714, "slab_gap_eV": 3.891, "highest_filled_state_shares": {"Si": 0.0, "O": 0.95, "Hf": 0.05, "Lu": 0.0, "Dy": 0.0}, "lowest_empty_state_shares": {"Si": 0.02, "O": 0.61, "Hf": 0.27, "Lu": 0.06, "Dy": 0.03}, "threshold_shift_V": -0.76, "largest_force_left_eV_per_angstrom": 0.11, "dopants": {"Dy": {"effective_coordination_number": 4.92, "oxygen_bond_angstrom": 2.266, "share_of_its_oxygens_on_Si": 0.18, "share_of_its_oxygens_on_Hf": 0.82}, "Lu": {"effective_coordination_number": 5.34, "oxygen_bond_angstrom": 2.206, "share_of_its_oxygens_on_Si": 0.5, "share_of_its_oxygens_on_Hf": 0.69}}, "Si_O_Si_bridges": 41, "oxygens_on_one_Si": 14, "O_O_bonds": 0}, "structure_from_the_learned_potentials": {"cell_angstrom": [10.5, 10.5, 29.0], "elements": "Si Si O O O O O Si O O Si O O O Si O O O Si O O Si Si O O O O Si O O O O Si O Si O Si O Si O O O O O Si O Si Si Si O O Si Si O O O O O O Si O O O O O Si O Si Si O Si O O O O Hf O Hf Hf Hf O O O O O O Hf Hf Hf O O O Hf Hf Hf O O O O O Hf O O O O Hf Hf O O Hf O Hf O O O Hf Hf O O O Hf Hf O O Hf O Hf Hf O Hf O Hf O O O O O O O O O O O O O Lu Lu O Dy Lu Lu O O O O Dy O Lu O O O O Lu O", "tags": "00011101010000001100100100011011000111101101111110000000010110110001011022212212211211211212211211212222111122221212121212111122212211111111222211111111111111111111", "positions_angstrom": [[7.484, 8.54, 6.182], [7.099, 0.85, 6.171], [1.597, 6.34, 5.84], [5.236, 0.06, 11.927], [5.354, 4.637, 12.323], [8.262, 1.505, 13.096], [4.735, 9.194, 8.849], [4.077, 0.262, 13.105], [6.748, 2.186, 5.305], [0.179, 0.519, 11.0], [2.865, 2.581, 6.307], [6.34, 3.605, 7.415], [8.898, 7.745, 6.229], [1.711, 3.65, 5.871], [1.023, 4.974, 6.482], [5.766, 0.5, 7.071], [2.263, 7.641, 12.544], [8.66, 4.338, 12.531], [5.43, 6.338, 5.946], [4.28, 2.982, 5.667], [6.153, 2.472, 11.041], [6.027, 9.98, 8.321], [9.657, 0.68, 8.001], [10.372, 2.887, 11.505], [5.428, 6.012, 7.561], [2.886, 7.628, 7.797], [1.308, 4.886, 8.084], [5.536, 3.984, 10.862], [1.73, 6.481, 10.174], [9.919, 5.189, 6.29], [6.599, 0.278, 9.613], [10.06, 10.029, 14.024], [6.574, 5.019, 8.198], [10.076, 2.051, 8.795], [5.82, 3.424, 5.874], [1.87, 2.402, 10.134], [5.584, 0.998, 10.653], [0.642, 5.118, 12.831], [1.708, 7.844, 11.068], [6.456, 7.503, 5.516], [4.194, 1.228, 9.847], [10.084, 5.126, 10.252], [7.07, 8.876, 7.73], [2.582, 0.642, 12.674], [8.586, 2.978, 13.615], [6.453, 4.824, 9.797], [10.154, 4.491, 11.754], [5.539, 0.258, 17.67], [9.781, 9.686, 10.605], [3.097, 2.569, 7.907], [2.08, 8.963, 5.711], [1.762, 10.338, 6.541], [2.645, 7.499, 6.192], [8.332, 1.097, 7.191], [2.472, 10.2, 7.985], [7.482, 9.965, 5.371], [10.321, 6.966, 8.241], [2.632, 8.865, 10.225], [4.007, 6.961, 5.503], [0.615, 5.872, 9.199], [4.621, 1.673, 13.803], [2.395, 1.121, 5.787], [9.488, 9.941, 9.03], [4.059, 3.804, 10.148], [0.201, 0.15, 6.871], [9.241, 6.435, 7.119], [7.943, 5.784, 7.811], [0.35, 1.962, 10.26], [3.154, 8.936, 8.719], [8.437, 9.596, 11.45], [3.32, 2.521, 9.476], [5.884, 4.93, 5.218], [5.536, 4.297, 21.765], [5.538, 7.797, 21.759], [8.063, 0.804, 21.959], [5.794, 7.766, 19.511], [8.06, 7.802, 21.956], [4.279, 0.797, 23.343], [8.431, 9.117, 18.362], [9.529, 4.299, 23.354], [2.809, 7.794, 21.95], [7.32, 4.068, 18.0], [8.595, 9.1, 16.403], [0.289, 0.81, 21.761], [10.047, 2.632, 18.793], [1.62, 2.41, 20.187], [4.281, 4.295, 23.348], [8.079, 2.256, 18.672], [8.354, 5.632, 17.253], [5.569, 2.549, 23.722], [1.876, 3.738, 17.256], [0.285, 4.297, 21.772], [9.529, 7.8, 23.343], [4.725, 5.536, 16.272], [5.668, 4.25, 19.588], [3.13, 2.543, 23.777], [3.914, 8.01, 19.139], [6.913, 2.654, 20.137], [0.321, 9.552, 23.705], [1.86, 9.921, 20.184], [1.698, 9.548, 22.238], [0.287, 7.796, 21.761], [2.813, 0.8, 21.952], [3.13, 9.545, 23.763], [10.019, 2.974, 14.371], [3.42, 1.206, 19.87], [0.408, 0.744, 19.492], [4.916, 0.254, 19.121], [8.38, 6.055, 23.776], [9.533, 0.801, 23.346], [5.54, 0.807, 21.763], [1.693, 2.547, 22.251], [10.092, 5.307, 18.123], [5.569, 9.548, 23.71], [7.067, 9.207, 20.024], [6.945, 6.05, 22.248], [2.992, 7.695, 14.398], [8.061, 4.3, 21.968], [2.14, 1.038, 18.22], [3.131, 6.05, 23.774], [2.667, 1.992, 16.433], [6.948, 9.552, 22.246], [7.384, 3.533, 14.557], [6.641, 6.012, 15.834], [8.207, 9.914, 13.379], [4.814, 5.46, 18.197], [4.278, 7.794, 23.338], [1.693, 6.044, 22.25], [8.382, 9.551, 23.774], [0.985, 4.186, 19.021], [0.32, 6.052, 23.722], [6.945, 2.551, 22.253], [1.386, 0.672, 15.682], [6.155, 9.252, 17.55], [0.048, 9.202, 18.338], [4.087, 9.417, 14.03], [4.16, 2.959, 19.486], [7.601, 7.927, 13.814], [4.483, 7.485, 15.801], [3.145, 5.575, 14.69], [8.381, 2.55, 23.782], [5.569, 6.049, 23.715], [0.321, 2.547, 23.725], [2.81, 4.296, 21.965], [4.487, 0.886, 16.583], [6.398, 8.488, 15.529], [6.145, 1.877, 15.241], [2.122, 2.916, 14.609], [0.829, 4.756, 14.996], [0.833, 1.277, 13.629], [0.191, 9.391, 15.988], [6.834, 1.276, 17.385], [7.702, 7.222, 18.246], [1.701, 5.818, 19.975], [9.274, 5.666, 15.432], [1.863, 7.876, 19.344], [1.443, 7.792, 15.55], [3.872, 3.73, 13.669], [0.176, 8.394, 10.981], [6.741, 10.405, 14.711], [4.671, 3.581, 15.66], [6.504, 5.999, 20.19], [7.73, 5.806, 13.991], [8.9, 0.457, 19.181]]}, "structure_after_r2SCAN": {"cell_angstrom": [10.5, 10.5, 29.0], "elements": "Si Si O O O O O Si O O Si O O O Si O O O Si O O Si Si O O O O Si O O O O Si O Si O Si O Si O O O O O Si O Si Si Si O O Si Si O O O O O O Si O O O O O Si O Si Si O Si O O O O Hf O Hf Hf Hf O O O O O O Hf Hf Hf O O O Hf Hf Hf O O O O O Hf O O O O Hf Hf O O Hf O Hf O O O Hf Hf O O O Hf Hf O O Hf O Hf Hf O Hf O Hf O O O O O O O O O O O O O Lu Lu O Dy Lu Lu O O O O Dy O Lu O O O O Lu O", "tags": "00011101010000001100100100011011000111101101111110000000010110110001011022212212211211211212211211212222111122221212121212111122212211111111222211111111111111111111", "positions_angstrom": [[7.484, 8.54, 6.182], [7.099, 0.85, 6.171], [1.597, 6.34, 5.84], [5.064, 0.044, 11.834], [5.404, 4.762, 12.301], [8.462, 1.54, 12.991], [4.735, 9.194, 8.849], [3.863, 0.299, 12.964], [6.748, 2.186, 5.305], [0.081, 0.54, 10.99], [2.865, 2.581, 6.307], [6.34, 3.605, 7.415], [8.898, 7.745, 6.229], [1.711, 3.65, 5.871], [1.023, 4.974, 6.482], [5.766, 0.5, 7.071], [2.117, 7.702, 12.501], [8.583, 4.339, 12.396], [5.43, 6.338, 5.946], [4.28, 2.982, 5.667], [6.128, 2.472, 11.075], [6.027, 9.98, 8.321], [9.657, 0.68, 8.001], [10.422, 2.92, 11.5], [5.428, 6.012, 7.561], [2.886, 7.628, 7.797], [1.308, 4.886, 8.084], [5.531, 3.989, 10.886], [1.696, 6.481, 10.174], [9.919, 5.189, 6.29], [6.592, 0.294, 9.609], [10.008, 9.924, 13.777], [6.574, 5.019, 8.198], [10.076, 2.051, 8.795], [5.82, 3.424, 5.874], [1.867, 2.349, 10.129], [5.554, 1.003, 10.633], [0.583, 5.16, 12.78], [1.617, 7.875, 11.015], [6.456, 7.503, 5.516], [4.219, 1.262, 9.762], [10.041, 5.113, 10.198], [7.07, 8.876, 7.73], [2.324, 0.498, 12.59], [8.47, 3.046, 13.551], [6.423, 4.806, 9.789], [10.106, 4.518, 11.718], [5.213, 0.387, 17.383], [9.69, 9.702, 10.591], [3.097, 2.569, 7.907], [2.08, 8.963, 5.711], [1.762, 10.338, 6.541], [2.645, 7.499, 6.192], [8.332, 1.097, 7.191], [2.472, 10.2, 7.985], [7.482, 9.965, 5.371], [10.321, 6.966, 8.241], [2.592, 8.87, 10.206], [4.007, 6.961, 5.503], [0.597, 5.865, 9.188], [4.298, 1.816, 13.501], [2.395, 1.121, 5.787], [9.444, 9.945, 9.008], [4.0, 3.791, 10.269], [0.201, 0.15, 6.871], [9.241, 6.435, 7.119], [7.943, 5.784, 7.811], [0.333, 1.963, 10.252], [3.154, 8.936, 8.719], [8.334, 9.624, 11.409], [3.305, 2.529, 9.475], [5.884, 4.93, 5.218], [5.202, 4.538, 21.407], [5.204, 8.039, 21.401], [7.729, 1.045, 21.602], [5.459, 7.98, 19.157], [7.726, 8.043, 21.598], [3.945, 1.038, 22.985], [8.081, 9.375, 17.952], [9.195, 4.541, 22.996], [2.475, 8.035, 21.592], [7.016, 4.278, 17.633], [8.33, 9.483, 15.986], [-0.046, 1.051, 21.403], [9.738, 2.876, 18.487], [1.329, 2.659, 19.832], [3.946, 4.536, 22.99], [7.78, 2.478, 18.311], [8.048, 5.817, 16.796], [5.235, 2.79, 23.364], [1.673, 3.937, 16.948], [-0.049, 4.539, 21.414], [9.195, 8.042, 22.985], [4.418, 5.618, 16.03], [5.402, 4.463, 19.262], [2.796, 2.784, 23.419], [3.58, 8.196, 18.81], [6.658, 2.88, 19.794], [-0.013, 9.793, 23.348], [1.532, 10.14, 19.839], [1.363, 9.789, 21.88], [-0.047, 8.037, 21.403], [2.479, 1.042, 21.594], [2.796, 9.786, 23.406], [9.788, 3.113, 14.474], [3.12, 1.418, 19.547], [0.094, 0.976, 19.164], [4.554, 0.35, 18.812], [8.045, 6.296, 23.418], [9.198, 1.042, 22.988], [5.206, 1.049, 21.405], [1.359, 2.789, 21.893], [9.895, 5.38, 17.438], [5.234, 9.79, 23.352], [6.755, 9.421, 19.64], [6.611, 6.291, 21.89], [2.676, 7.806, 14.377], [7.726, 4.542, 21.61], [1.847, 1.255, 17.91], [2.796, 6.291, 23.416], [2.421, 2.154, 16.136], [6.614, 9.793, 21.888], [7.139, 3.544, 14.315], [6.279, 6.076, 15.469], [8.09, 9.941, 13.345], [4.487, 5.669, 17.944], [3.944, 8.036, 22.98], [1.359, 6.286, 21.892], [8.048, 9.792, 23.416], [0.684, 4.392, 18.655], [-0.015, 6.293, 23.364], [6.611, 2.792, 21.895], [1.133, 0.795, 15.453], [5.856, 9.397, 17.188], [-0.288, 9.404, 18.037], [3.986, 9.471, 13.96], [3.932, 3.12, 19.105], [7.223, 8.033, 13.571], [4.144, 7.589, 15.734], [2.867, 5.727, 14.52], [8.047, 2.791, 23.424], [5.235, 6.29, 23.357], [-0.013, 2.788, 23.367], [2.475, 4.538, 21.607], [4.172, 0.971, 16.269], [5.861, 8.728, 15.089], [5.805, 2.03, 14.994], [1.834, 3.022, 14.333], [0.481, 4.908, 15.028], [0.536, 1.336, 13.409], [-0.019, 9.543, 15.807], [6.489, 1.426, 17.125], [7.55, 7.428, 17.819], [1.3, 6.052, 19.6], [8.893, 5.835, 14.973], [1.517, 8.106, 18.957], [1.178, 7.842, 15.605], [3.459, 3.9, 13.393], [0.086, 8.397, 10.894], [6.478, 10.639, 14.374], [4.292, 3.657, 15.409], [6.239, 6.239, 19.822], [7.271, 5.864, 13.573], [8.607, 0.693, 18.82]]}, "notes_on_the_results": {"known_limit": "Where our DFT code holds a lanthanide's 4f shell in the core, it uses pslibrary's PAW files with an added f projector. That projector was set by agreement with VASP, so a repeat in VASP isn't wholly independent. "}, "run_times": ["melt and quench of 2 cells with the learned potential PET-MAD, 64 runs (164 atoms): 2,667 to 5,602 s each on 4 vCPUs (AMD EPYC, Intel Xeon).", "r²SCAN relaxation in our DFT code, 127 runs (164 atoms): 112 to 2,844 s each on 16 vCPUs (AMD EPYC, Intel Xeon).", "HSE06 single point in our DFT code, 4 runs (164 atoms): 563 to 2,771 s each on 16 vCPUs (AMD EPYC, Intel Xeon)."]}